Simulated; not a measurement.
{"formula": "YMgNi4", "space_group": "F-43m", "property": "electron–phonon coupling and superconductivity", "method": {"name": "An attempt at harmonic phonons and their coupling to the electrons by linear response in r²SCAN, without spin–orbit coupling, and then at the isotropic Eliashberg equations, with an assumed μ* of 0.13, the conventional value (arXiv:cond-mat/9604124), which we take at the phonons' root mean square energy", "program": "dft", "known_error": "In our tests on 39 superconductors it gave 0.3 to 5.5 times the measured transition temperature, and typically 1.3 times, on 20 its λ was typically 1.5 times the value inferred from experiment, and a few metals that hardly superconduct, or don't, got transitions of up to 12 K."}, "caution": "Some of these results are doubtful; see the notes after them.", "structure": {"cell": {"a": 6.944}, "sites": [["Y", "4a", 0, 0, 0], ["Mg", "4c", 0.25, 0.25, 0.25], ["Ni", "16e", 0.6236, 0.6236, 0.6236]], "relaxed_in": "r²SCAN", "starting_structure": "a calculated one from the Materials Project"}, "values": {"electron_phonon_coupling_lambda": null, "superconducting_temperature_K": null}, "ground_state": {"method": "r²SCAN", "program": "dft", "energy_above_hull_meV_per_atom": 0, "magnetic_order": "ferromagnetic", "kind_of_order_is_decided_in_this_method": false}, "notes_on_the_results": {"notes": ["No value is given. The ground state has moments, which a run in PBEsol didn't keep, and this calculation is of the crystal without them.", "The run's numbers follow all the same. They may be far off.", "The DFT code relaxed the crystal again in r²SCAN, where its volume is 0.1% smaller. Linear response gave its harmonic phonons and their coupling to the electrons, on a mesh that stands for a supercell 12 Å wide. The electrons' smearing of 0.4 eV, with which the phonons were calculated, can hide a weak charge-density wave. For the sums over the Fermi surface, the phonons and their coupling were interpolated onto a much denser mesh.", "Coupling: λ = 0.14, with 0.64 states per eV per atom at r²SCAN's Fermi level. The phonons that couple have a logarithmic mean of 19.0 meV and a root mean square of 20.9 meV, so λ⟨ω²⟩ = 63 meV². That product goes inversely as the mass of the atoms that move, so it weighs light atoms most, and compares the strength of scattering only between crystals of like masses. The highest phonon is 37.1 meV.", "Phonons under 18.6 meV give half of λ. By wavevector, the 42% of the zone that couples most strongly gives half. The three lowest of the 18 branches give 22%. By the atoms that move, Y gives 0.03, Mg gives 0.01 and Ni gives 0.11.", "Transition: the isotropic Eliashberg equations give none down to 0.1 K with an assumed repulsion of μ* = 0.13, or even 0.10.", "The coupling makes the electrons 1 + λ = 1.14 times as heavy, and with that their heat capacity over the temperature is γ = 10.33 mJ/(mol K²) per formula unit. The bands alone give a plasma energy of E = 3.7 eV and a Fermi speed of v = 0.34 × 10⁶ m/s, in the mean over directions. With no isotropic transition, no gap, penetration depth or coherence length is given.", "With an eighth of the points on the mesh for the Fermi surface, λ comes out 2% lower. The full mesh's density of states is within 3% of the converged one. The phonons' own mesh wasn't refined. At q = (0.5, 0.5, 0.5) in the reciprocal axes of the cell that is given, where a distortion would double the primitive cell, the phonons are merely interpolated, so an instability there could be missed.", "The remaining notes are on the crystal's structure and ground state.", "The magnetic order is undecided, since the lowest states are too close to rank with confidence. DFT often gives a metal weak moments that the real one lacks, so this one's may not be real."]}, "run_times": {"this_property": ["r²SCAN single point, 2 runs (6 atoms): 5 s (5×5×5 k-mesh) and 11 s (1,024 k-points) on 4 vCPUs (AMD EPYC).", "r²SCAN relaxation (6 atoms, 432 k-points, 5 steps): 10 s on 4 vCPUs (AMD EPYC).", "r²SCAN DFPT electron–phonon coupling with its ground state, Boltzmann resistivity and Eliashberg equations (6 atoms, 432 k-points, 16-point q-mesh, 8,192-point fine k- and q-mesh): 36 min on 16 vCPUs (AMD EPYC).", "Together these used 9.6 vCPU-hours."]}}